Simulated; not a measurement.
{"material": "Hf0.5Zr0.5O2 with Y on 6.25% of the cation sites, Gd on 6.25% of the cation sites and compensating vacancies on 3.12% of the O sites, stress-free", "series": ["Hf0.5Zr0.5O2 with 2 X on cation sites, 2 Gd on cation sites and 2 anion vacancies, in a cell of 32 formula units, stress-free: the element X changes", "Hf0.5Zr0.5O2 with n Y on cation sites, n Gd on cation sites and n anion vacancies, in a cell of 32 formula units, stress-free: the number n changes", "Fluorite oxides with 2 Y on cation sites, 2 Gd on cation sites and 2 anion vacancies, in a cell of 32 formula units, stress-free: the host changes", "Hf0.5Zr0.5O2 with 2 Y on cation sites, 2 X on cation sites and 2 anion vacancies, in a cell of 32 formula units, stress-free: the element X changes"], "method": "Plane-wave PAW DFT in our DFT code, with static nuclei, in a neutral periodic cell of 32 formula units, Hf14Zr14Y2Gd2O62. Structures were searched with the learned potential PET-MAD, which also proposed the steps, and relaxed on r²SCAN+rVV10's forces at the k-point (¼, ¼, ¼). Values in r²SCAN, PBEsol and LDA are each relaxed again in that functional, on its own lattice, and HSE06's are single points on the r²SCAN+rVV10 structures. Energies, gaps and charges are taken on four k-points that include Γ, after a search for lower electronic states, which also tries spin in the main method, and in the others if the gap is narrow. A gap is between the last filled and the first empty level there, a defect's included. The smooth cutoff is centred at 570 eV, or 510 eV in HSE06. The cell's edges are free and its angles held, but for the monoclinic phase's own. The polar phase's long axis is a, its polar and spacer layers alternate along b, and its polar axis is c. Space groups are those of the pure oxides. Each phase was tested for a plateau by relaxing its atoms further, towards 0.001 eV/Å, and then its cell if they moved, and any fall of over 0.5 meV per formula unit was kept. The cations are in one fixed quasi-random arrangement. The 4f shell of Gd is held in the core. Coordinations are Hoppe's effective ones, with their weighted bond lengths. PET-MAD tried each compensating vacancy or guest anion on each site in turn, separately in each stress-free phase. With several such vacancies that reaches only a few of their arrangements, so a phase's lowest one may lie several to tens of meV per formula unit under the one that is given. The search for the tetragonal phase leans against forms in which Hf and Zr lose their eighth bond, and of two searches for a sevenfold phase, one that keeps it whole is preferred to one that half collapses. Two cells' levels are lined up by the mean electrostatic potential at their O atoms. There is no vibrational, surface or interface energy.", "known_errors": ["The checks against measurements give mean differences, for r²SCAN+rVV10 unless another method is named. Our marks were set beforehand. A value's is in brackets, and changes between compositions or stresses have to be within 50% of their size, with 80% going the right way.", "The polar phase's lattice constants, against measured ones of HfO2 with Ce, Y or Zr and of ZrO2: 0.6% off on 16 values (mark 1%). This met our marks.", "The HSE06 gap, against a film of Hf0.5Zr0.5O2: 6% too high on 1 value (mark 10%). This met our marks.", "The tetragonal phase's energy over the monoclinic's at 0 K, against the heats of that change in hot HfO2 and ZrO2: 28% too high on 2 values (mark 30%); the change is 98% off. This missed our marks.", "Whether the dopants with which one lab found a high remanent polarisation (Y, La, Sr, Ba, Nd, Sm and Er) favour polar over monoclinic HfO2, at 6.25%, more than those with a low one (Al, Ga, In, Mg, Co and Ni): 42 of 42 pairs go the right way. This met our marks. The order within either group wasn't tested.", "Which way HfO2's phases move with more Y, Sr, Ba, Mg or Ce, against experiment: 5 of 6 go the right way. This met our marks. The wrong one is Mg's.", "Other dopants weren't checked, nor the effects of vacancies or strain.", "VASP's r²SCAN+rVV10 differs by 6% on 23 energies (of 36 meV per formula unit on average).", "In undoped crystals, on 33 energies (of 47 meV per formula unit on average), the differences from the RPA are 6% for r²SCAN+rVV10, 33% for r²SCAN, 13% for PBEsol, 35% for LDA and 50% for HSE06.", "A doped cell's stress-free phases are searched twice, the second time harder. So a lower form may remain.", "Another quasi-random arrangement of the dopants changed 84 energies between phases by 24% on average, and 28 meV per formula unit at most."], "doubts": ["Some of these results are doubtful; see the notes after them."], "energy_over_the_polar_phase_meV_per_formula_unit": {"monoclinic (P2₁/c)": {"r²SCAN+rVV10": -14.0, "r²SCAN": -28.9, "PBEsol": -28.7, "LDA": -15.1, "HSE06": -39.3, "methods_agree_on_the_sign": "yes"}, "antipolar orthorhombic (Pbca)": {"r²SCAN+rVV10": -2.8, "r²SCAN": -0.9, "PBEsol": -1.0, "LDA": -2.3, "HSE06": 0.3, "methods_agree_on_the_sign": "too close to tell"}, "tetragonal (P4₂/nmc)": {"r²SCAN+rVV10": -27.2, "r²SCAN": -19.4, "PBEsol": -25.3, "LDA": -41.6, "HSE06": -20.5, "methods_agree_on_the_sign": "yes"}}, "lowest_of_these": {"r²SCAN+rVV10": "tetragonal", "r²SCAN": "monoclinic", "PBEsol": "monoclinic", "LDA": "tetragonal", "HSE06": "monoclinic"}, "r²SCAN+rVV10_over_the_polar_phase_in_two_other_quasi_random_arrangements_searched_once_meV_per_formula_unit": [{"monoclinic": -3.8, "antipolar": -4.3, "tetragonal": -35.4}, {"monoclinic": -23.1, "antipolar": -7.0, "tetragonal": -33.0}], "changes": {"from": "Hf0.5Zr0.5O2, stress-free", "the monoclinic (P2₁/c) phase's energy over the polar phase's, in meV per formula unit": {"r²SCAN+rVV10": 24.9, "r²SCAN": 26.8, "PBEsol": 27.7, "LDA": 29.1, "HSE06": 26.3, "methods_agree_on_the_sign": "yes"}, "the antipolar orthorhombic (Pbca) phase's energy over the polar phase's, in meV per formula unit": {"r²SCAN+rVV10": 14.0, "r²SCAN": 12.1, "PBEsol": 13.0, "LDA": 13.6, "HSE06": 10.8, "methods_agree_on_the_sign": "yes"}, "the tetragonal (P4₂/nmc) phase's energy over the polar phase's, in meV per formula unit": {"r²SCAN+rVV10": -81.1, "r²SCAN": -75.8, "PBEsol": -75.8, "LDA": -80.8, "HSE06": -74.7, "methods_agree_on_the_sign": "yes"}, "the polar phase's gap, in eV": {"r²SCAN+rVV10": -0.46, "r²SCAN": -0.42, "PBEsol": -0.33, "LDA": -0.36, "HSE06": -0.47, "methods_agree_on_the_sign": "yes"}, "the polar phase's last filled and first empty levels, in eV": {"HSE06": [0.0, -0.47]}}, "phases": {"polar orthorhombic (Pca2₁)": {"search": "PET-MAD relaxed 171 starts, of which 169 kept this phase, and r²SCAN+rVV10 refined 18.", "r²SCAN+rVV10": {"a_b_c_A": [5.264, 5.082, 5.131], "volume_per_cation_site_A3": 34.31, "by_element": {"Y": {"coordination": 6.8, "bond_A": 2.289, "bader_charge_e": 2.25}, "Hf": {"coordination": 6.5, "bond_A": 2.122, "bader_charge_e": 2.72}, "Zr": {"coordination": 6.6, "bond_A": 2.143, "bader_charge_e": 2.68}, "Gd": {"coordination": 6.8, "bond_A": 2.316, "bader_charge_e": 2.2}, "O": {"coordination": 3.3, "bond_A": 2.145, "bader_charge_e": -1.36}}, "mean_anion_shifts_from_fluorite_A": {"tetragonal_along_a": 0.31, "polar_along_c": 0.24, "antipolar_along_c": 0.234}, "rms_shift_from_the_pure_phase_A": 0.19}, "r²SCAN": {"a_b_c_A": [5.281, 5.093, 5.145]}, "PBEsol": {"a_b_c_A": [5.254, 5.076, 5.123]}, "LDA": {"a_b_c_A": [5.202, 5.039, 5.082]}, "gap_eV": {"r²SCAN+rVV10": 4.12, "r²SCAN": 4.16, "PBEsol": 3.7, "LDA": 3.69, "HSE06": 5.25}, "lowest_sites_found": [{"what": "anion vacancy", "bonded_sites": ["Gd", "Hf", "Zr"], "nearest_dopant_A": 2.0, "nearest_vacancy_A": 5.8}, {"what": "anion vacancy", "bonded_sites": ["Hf", "Hf", "Zr"], "nearest_dopant_A": 3.5, "nearest_vacancy_A": 5.8}]}, "monoclinic (P2₁/c)": {"search": "PET-MAD relaxed 171 starts, of which 171 kept this phase, and r²SCAN+rVV10 refined 18.", "r²SCAN+rVV10": {"a_b_c_A": [5.313, 5.161, 5.225], "angles_deg": [90.0, 90.0, 98.8], "volume_per_cation_site_A3": 35.39, "by_element": {"Y": {"coordination": 6.7, "bond_A": 2.278, "bader_charge_e": 2.24}, "Hf": {"coordination": 6.5, "bond_A": 2.12, "bader_charge_e": 2.71}, "Zr": {"coordination": 6.5, "bond_A": 2.137, "bader_charge_e": 2.67}, "Gd": {"coordination": 6.6, "bond_A": 2.31, "bader_charge_e": 2.2}, "O": {"coordination": 3.4, "bond_A": 2.141, "bader_charge_e": -1.36}}}, "r²SCAN": {"a_b_c_A": [5.339, 5.181, 5.229], "angles_deg": [90.0, 90.0, 99.0]}, "PBEsol": {"a_b_c_A": [5.314, 5.161, 5.215], "angles_deg": [90.0, 90.0, 99.2]}, "LDA": {"a_b_c_A": [5.263, 5.119, 5.176], "angles_deg": [90.0, 90.0, 99.2]}, "gap_eV": {"r²SCAN+rVV10": 4.08, "r²SCAN": 4.12, "PBEsol": 3.62, "LDA": 3.58, "HSE06": 5.18}, "last_filled_and_first_empty_levels'_shifts_from_the_polar_phase_eV": {"HSE06": [-0.02, -0.09]}, "lowest_sites_found": [{"what": "anion vacancy", "bonded_sites": ["Gd", "Hf", "Zr"], "nearest_dopant_A": 2.1, "nearest_vacancy_A": 5.5}, {"what": "anion vacancy", "bonded_sites": ["Hf", "Hf", "Zr"], "nearest_dopant_A": 3.6, "nearest_vacancy_A": 5.5}]}, "antipolar orthorhombic (Pbca)": {"search": "PET-MAD relaxed 171 starts, of which 171 kept this phase, and r²SCAN+rVV10 refined 18.", "r²SCAN+rVV10": {"a_b_c_A": [5.26, 5.068, 5.13], "volume_per_cation_site_A3": 34.19, "by_element": {"Y": {"coordination": 6.6, "bond_A": 2.277, "bader_charge_e": 2.25}, "Hf": {"coordination": 6.6, "bond_A": 2.125, "bader_charge_e": 2.72}, "Zr": {"coordination": 6.6, "bond_A": 2.143, "bader_charge_e": 2.68}, "Gd": {"coordination": 6.8, "bond_A": 2.32, "bader_charge_e": 2.2}, "O": {"coordination": 3.4, "bond_A": 2.145, "bader_charge_e": -1.36}}}, "r²SCAN": {"a_b_c_A": [5.272, 5.081, 5.144]}, "PBEsol": {"a_b_c_A": [5.252, 5.061, 5.122]}, "LDA": {"a_b_c_A": [5.184, 5.035, 5.082]}, "gap_eV": {"r²SCAN+rVV10": 4.17, "r²SCAN": 4.22, "PBEsol": 3.73, "LDA": 3.77, "HSE06": 5.29}, "last_filled_and_first_empty_levels'_shifts_from_the_polar_phase_eV": {"HSE06": [-0.06, -0.02]}, "lowest_sites_found": [{"what": "anion vacancy", "bonded_sites": ["Gd", "Hf", "Zr"], "nearest_dopant_A": 2.0, "nearest_vacancy_A": 5.3}, {"what": "anion vacancy", "bonded_sites": ["Hf", "Hf", "Zr"], "nearest_dopant_A": 3.6, "nearest_vacancy_A": 5.3}]}, "tetragonal (P4₂/nmc)": {"search": "PET-MAD relaxed 171 starts, of which 171 kept this phase, and r²SCAN+rVV10 refined 18.", "r²SCAN+rVV10": {"a_b_c_A": [5.12, 5.131, 5.133], "volume_per_cation_site_A3": 33.71, "by_element": {"Y": {"coordination": 7.9, "bond_A": 2.323, "bader_charge_e": 2.26}, "Hf": {"coordination": 6.7, "bond_A": 2.133, "bader_charge_e": 2.73}, "Zr": {"coordination": 7.0, "bond_A": 2.167, "bader_charge_e": 2.7}, "Gd": {"coordination": 7.1, "bond_A": 2.344, "bader_charge_e": 2.21}, "O": {"coordination": 3.5, "bond_A": 2.167, "bader_charge_e": -1.37}}, "rms_shift_from_the_pure_phase_A": 0.31, "share_of_Hf_and_Zr_with_eight_bonds_of_those_that_vacancies_allow": 0.62}, "r²SCAN": {"a_b_c_A": [5.132, 5.144, 5.147]}, "PBEsol": {"a_b_c_A": [5.111, 5.12, 5.123]}, "LDA": {"a_b_c_A": [5.069, 5.077, 5.078]}, "gap_eV": {"r²SCAN+rVV10": 4.45, "r²SCAN": 4.46, "PBEsol": 3.94, "LDA": 3.94, "HSE06": 5.6}, "last_filled_and_first_empty_levels'_shifts_from_the_polar_phase_eV": {"HSE06": [-0.02, 0.34]}, "note": "It's nearer to the cubic phase than to the tetragonal one, and that shift is from the cubic one.", "lowest_sites_found": [{"what": "anion vacancy", "bonded_sites": ["Hf", "Hf", "Zr", "Zr"], "nearest_dopant_A": 4.2, "nearest_vacancy_A": 5.7}, {"what": "anion vacancy", "bonded_sites": ["Gd", "Hf", "Hf", "Zr"], "nearest_dopant_A": 2.2, "nearest_vacancy_A": 5.7}]}, "non-polar orthorhombic (Pbcn)": {"search": "PET-MAD relaxed 395 starts, of which 26 kept this phase, and r²SCAN+rVV10 refined 4.", "not_found": "In r²SCAN+rVV10 it relaxed to a structure nearer to the tetragonal phase. It ended 0.23 Å rms from the pure tetragonal phase, with 1 atom over 0.7 Å from its sites, and 21% of the way to the polar phase. That end lies at -4.1 meV per formula unit from the polar phase."}}, "r²SCAN+rVV10_structure_of_the_polar_phase": {"cell_A": [[10.527, 0.0, 0.0], [0.0, 10.164, 0.0], [0.0, 0.0, 10.262]], "fractional_positions": {"Y": "0.0142 0.0039 0.9992; 0.5027 0.5113 0.5009", "Hf": "0.0163 0.0103 0.4934; 0.9813 0.2417 0.7504; 0.0080 0.5056 0.5067; 0.9831 0.7414 0.2485; 0.2649 0.2432 0.4993; 0.2401 0.7469 0.5149; 0.5037 0.2351 0.2564; 0.4883 0.2477 0.7575; 0.5176 0.5061 0.9938; 0.4921 0.7377 0.2328; 0.7391 0.0099 0.7519; 0.7672 0.2417 0.0007; 0.7703 0.2445 0.4973; 0.7684 0.7356 0.9943", "Zr": "0.9843 0.2432 0.2458; 0.0178 0.5067 0.0019; 0.9802 0.7401 0.7502; 0.2352 0.0099 0.2492; 0.2361 0.0087 0.7385; 0.2591 0.2306 0.9820; 0.2323 0.5080 0.7503; 0.2638 0.7400 0.0010; 0.5187 0.0078 0.0012; 0.5218 0.0221 0.5174; 0.7400 0.0035 0.2502; 0.7314 0.5075 0.2496; 0.7340 0.5081 0.7477; 0.7615 0.7402 0.4964", "Gd": "0.2392 0.5156 0.2693; 0.4869 0.7452 0.7513", "O": "0.1416 0.1470 0.1224; 0.1191 0.1505 0.3727; 0.1341 0.1421 0.6179; 0.1225 0.1455 0.8617; 0.0779 0.4013 0.1760; 0.1742 0.4125 0.4565; 0.0619 0.4090 0.6882; 0.1857 0.4059 0.9344; 0.1289 0.6531 0.1269; 0.1031 0.6463 0.3851; 0.1222 0.6406 0.6314; 0.1146 0.6383 0.8772; 0.0720 0.9071 0.1867; 0.1820 0.9129 0.4204; 0.0788 0.8966 0.6576; 0.1878 0.8953 0.9014; 0.3864 0.1407 0.1274; 0.3763 0.0963 0.3802; 0.3885 0.1280 0.6263; 0.3684 0.0983 0.8720; 0.3941 0.3556 0.3732; 0.3216 0.3478 0.6707; 0.4271 0.3397 0.9290; 0.3907 0.6036 0.1259; 0.3678 0.6760 0.3818; 0.3584 0.6137 0.6264; 0.3632 0.6012 0.8823; 0.3255 0.8512 0.1767; 0.3409 0.8765 0.6271; 0.4329 0.8414 0.9460; 0.6415 0.1398 0.1282; 0.6229 0.1420 0.3806; 0.6379 0.1533 0.6258; 0.6165 0.1440 0.8775; 0.5592 0.4021 0.1675; 0.6712 0.3946 0.4144; 0.5669 0.4106 0.6875; 0.6809 0.4024 0.9266; 0.6343 0.6401 0.1203; 0.6145 0.6461 0.3643; 0.6377 0.6415 0.6196; 0.6255 0.6368 0.8784; 0.5684 0.9127 0.1800; 0.6567 0.8984 0.4254; 0.5758 0.9280 0.6810; 0.6821 0.9067 0.9267; 0.8818 0.1107 0.1302; 0.8669 0.1058 0.3777; 0.8879 0.1043 0.6246; 0.8620 0.1136 0.8723; 0.8187 0.3457 0.1740; 0.9290 0.3436 0.4235; 0.8194 0.3425 0.6705; 0.9347 0.3377 0.9293; 0.8838 0.6065 0.1247; 0.8609 0.6044 0.3753; 0.8799 0.6079 0.6252; 0.8679 0.5980 0.8744; 0.8186 0.8407 0.1709; 0.9224 0.8487 0.4200; 0.8187 0.8449 0.6734; 0.9252 0.8319 0.9183"}}, "notes_on_the_results": {"doubts": ["The cell that is listed as tetragonal is so only on average. It has distorted with the cell's own period, and only 62% of the Hf and Zr that could have eight bonds keep them. An undistorted tetragonal phase would lie higher."]}, "run_times": ["one phase's search with PET-MAD, and its r²SCAN+rVV10 relaxations in our DFT code, 20 runs (94 atoms): 1,010 to 9,077 s each on 8 vCPUs (AMD EPYC, Intel Xeon).", "tighter r²SCAN+rVV10 relaxations of the phases in our DFT code, 12 runs (94 atoms): 66 to 205 s each on 8 vCPUs (Intel Xeon).", "r²SCAN+rVV10 single points in our DFT code, with a search for lower electronic states and Bader charges (94 atoms): 3,972 s on 8 vCPUs (Intel Xeon).", "the phases, bands and saddle relaxed again in r²SCAN, in our DFT code, with steps from PET-MAD (94 atoms): 2,062 s on 8 vCPUs (Intel Xeon).", "tighter r²SCAN relaxations of the phases in our DFT code (94 atoms): 370 s on 8 vCPUs (AMD EPYC).", "r²SCAN single points in our DFT code, with a search for lower electronic states (94 atoms): 1,613 s on 8 vCPUs (Intel Xeon).", "the phases, bands and saddle relaxed again in PBEsol, in our DFT code, with steps from PET-MAD (94 atoms): 569 s on 8 vCPUs (Intel Xeon).", "tighter PBEsol relaxations of the phases in our DFT code (94 atoms): 279 s on 8 vCPUs (Intel Xeon).", "PBEsol single points in our DFT code, with a search for lower electronic states (94 atoms): 483 s on 8 vCPUs (Intel Xeon).", "the phases, bands and saddle relaxed again in LDA, in our DFT code, with steps from PET-MAD (94 atoms): 452 s on 8 vCPUs (Intel Xeon).", "tighter LDA relaxations of the phases in our DFT code (94 atoms): 203 s on 8 vCPUs (Intel Xeon).", "LDA single points in our DFT code, with a search for lower electronic states (94 atoms): 628 s on 8 vCPUs (Intel Xeon).", "HSE06 single points in our DFT code, with a search for lower electronic states (94 atoms): 1,724 s on 16 vCPUs (AMD EPYC).", "r²SCAN+rVV10 single points in our DFT code, with a search for lower electronic states, 2 runs (94 atoms): 216 to 1,006 s each on 8 vCPUs (Intel Xeon)."]}